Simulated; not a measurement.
{"formula": "AlZrBr7", "space_group": "Pc", "property": "Bader charges", "method": {"name": "r²SCAN+rVV10, with Bader's analysis of the density", "program": "our DFT code", "known_error": "In our tests on over 100 crystals, our DFT code's and VASP's mean charges of an element differed by 0.01 e in the median, and by about 0.3 e at most, in perchlorates, where our DFT code's match a calculation with all the electrons."}, "notes": ["Sites are numbered by element in the order of the structure's list, and are given only where an element's atoms differ by 0.05 e or more.", "A Bader charge is not an oxidation state: in a salt it's usually smaller, and in an alloy it also counts how the atoms share the space.", "Our own script averages the atoms' charges, and gives any maximum of the density on a bond between two like atoms of a non-metal or metalloid to those atoms.", "The remaining notes are on the crystal's structure and ground state.", "The gap of a halide in r²SCAN+rVV10 is typically 25 to 35% too narrow, by our tests."], "caution": "The crystal's structure or ground state is in some doubt; see the notes after the results.", "structure": {"cell": {"a": 6.738, "b": 6.23, "c": 15.301, "beta": 89.45}, "sites": [["Al", "2a", 0, -0.1019, 0], ["Zr", "2a", 0.2096, 0.3102, 0.1502], ["Br", "2a", 0.0161, 0.4753, 0.503], ["Br", "2a", 0.0093, 0.4662, 0.7515], ["Br", "2a", 0.3191, 0.0494, 1.0041], ["Br", "2a", 0.3538, 0.0487, 0.2539], ["Br", "2a", 0.5053, 0.4613, 0.6204], ["Br", "2a", 0.8219, -0.0059, 0.8832], ["Br", "2a", 0.868, 0.0443, 0.1292]], "relaxed_in": "r²SCAN+rVV10", "starting_structure": "a calculated one from the Open Quantum Materials Database"}, "values": {"mean_charges_e": {"Al": 2.36, "Zr": 2.2, "Br": -0.65}, "charges_of_unlike_sites_e": {"Br1": -0.76, "Br2": -0.51, "Br3": -0.73, "Br4": -0.52, "Br5": -0.53, "Br6": -0.76, "Br7": -0.73}, "mean_basin_volumes_Å3": {"Al": 5.4, "Zr": 13.3, "Br": 39.1}}, "ground_state": {"method": "r²SCAN+rVV10", "program": "our DFT code", "energy_above_hull_meV_per_atom": 34, "magnetic_order": "none"}, "notes_on_the_results": {"notes": ["The basins leave out 9% of the cell, where the density is under 0.001 electrons per bohr³.", "The remaining notes are on the crystal's structure and ground state.", "The crystal's relaxation moved far from the starting structure."]}, "run_times": {"this_property": ["Our DFT code, r²SCAN+rVV10 single point with Bader charges (18 atoms, 60 k-points): 16 s on 16 vCPUs (AMD EPYC)."]}}